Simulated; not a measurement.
{"formula": "TiCoPt2", "space_group": "I4/mmm", "property": "magnetocrystalline anisotropy and orbital moments", "method": {"name": "r²SCAN with spin–orbit coupling, in the projected form, by second variation, summed by tetrahedra", "program": "dft", "known_error": "On 20 ferromagnetic metals in our tests, given their measured structures and orders, it had the measured easy direction for 16 and the anisotropy constant within a factor of two for 10, but another order can reverse its sign. r²SCAN has no unique form for spins that can tilt. On 60 random magnets with small cells, in the DFT code but with smearing, older PAW data and coarser k-meshes, the spin–orbit part in its multicollinear form, which we trust less, differed from the projected form's by a median of 21%, and had the other sign for 6. In the projected form, second variation came within 10% of self-consistent runs for 56 of the 58 of those that had both."}, "notes": ["The anisotropy field is 2K/M, the magnetic hardness is √(K/μ₀M²), and the bound on the energy product is for a coercivity as large as that field.", "With so heavy an element, second variation can be a third off a self-consistent result.", "The anisotropy is for 0 K, and includes the dipolar energy. We haven't tested the orbital moments against measurements.", "The remaining notes are on the crystal's structure and ground state.", "r²SCAN can give a metal moments that are too large, or that the real one lacks, and can choose the wrong order."], "structure": {"cell": {"a": 3.853, "c": 7.628}, "sites": [["Ti", "2a", 0, 0, 0], ["Co", "2b", 0, 0, 0.5], ["Pt", "4d", 0, 0.5, 0.25]], "relaxed_in": "r²SCAN", "starting_structure": "a calculated one from the Alexandria database"}, "values": {"anisotropy_constant_MJ_per_m3": 0.24, "anisotropy_energy_meV_per_magnetic_atom": 0.085, "easy_axis": "c", "direction_is_clear_of_the_k_point_error": true, "anisotropy_field_T": 1.6, "magnetic_hardness_parameter": 1.43, "bound_on_the_energy_product_kJ_per_m3": 29, "spin_magnetisation_T": 0.38, "orbital_moments_μB": {"spins along c": {"Ti": -0.002, "Co": 0.074, "Pt": 0.031}, "spins along [110]": {"Ti": -0.025, "Co": 0.068, "Pt": 0.027}}}, "ground_state": {"method": "r²SCAN", "program": "dft", "energy_above_hull_meV_per_atom": 0, "magnetic_order": "ferromagnetic"}, "notes_on_the_results": {"notes": ["Spin–orbit coupling is added to the collinear state by second variation. In r²SCAN the spin moments within atomic spheres are Ti −0.20, Co 1.97, Pt 0.14 μB.", "The easy axis is c. Spins at right angles to it, along [110], cost 0.085 meV per magnetic atom more, so K = 0.240 MJ/m³, to within about 0.069 from the k-points and how they are summed.", "In meV per magnetic atom, the energy along [110] less that along c is made of +0.080 from spin–orbit coupling in second variation with smearing, +0.000 from removing the smearing and +0.005 from the dipolar fields between the atoms (without a sample's shape). Half the change in each element's spin–orbit energy is Ti +0.004, Co +0.094, Pt −0.026. That splits what two elements cause together equally between them, and would add up to the first part if second order were exact.", "Orbital moments are means over a site's atoms, projected on orthogonalised (Löwdin) atomic orbitals, in second variation, and positive where parallel to the atom's spin.", "The dipolar part is summed over the spin density of the run without spin–orbit coupling. It leaves out each atom's field on itself, taking an atom to be all the points that lie nearest to it.", "In its projected form, r²SCAN sees the spin density only along the direction that is being tested, so a tilt of the spins away from that direction has no exchange field.", "The finest k-mesh has 23,328 points. The directions' energies are summed on it by tetrahedra, which have no smearing but converge more slowly with the k-mesh. The density, the spin and orbital moments and the elements' shares have a Gaussian smearing of 0.1 eV. The PAW data and the cutoff, of 627 eV, are the defaults of the DFT code."]}, "run_times": {"this_property": ["r²SCAN single point (4 atoms, 864 k-points, spin-polarised): 16 s on 4 vCPUs (Intel Xeon).", "NumPy and SciPy, dipolar sum over the spin density: 2 s on 4 vCPUs (Intel Xeon).", "r²SCAN single point with force-theorem magnetic anisotropy, continued from the converged state, 2 runs (4 atoms, 864 k-points, spin-polarised): 2.0 min (6,912-point k-mesh for the non-self-consistent bands) and 3.9 min (23,328-point k-mesh for the non-self-consistent bands) on 4 vCPUs (Intel Xeon).", "Together these used 25 vCPU-minutes."]}}